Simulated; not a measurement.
{"formula": "VCr4Al", "space_group": "F-43m", "property": "electric field gradients and quadrupole couplings", "method": {"name": "r²SCAN", "program": "dft", "known_error": "In our tests on 74 crystals, 83 quadrupole couplings of various elements lay typically 10% from the measured ones, and within 25% four times in five, though small ones can be far off."}, "notes": ["The gradients are for atoms at rest. Vzz is the tensor's principal value of largest size. A coupling is the size of eQVzz/h, for the isotope's tabulated quadrupole moment Q (Stone, IAEA, INDC(NDS)-0833, 2021).", "The remaining notes are on the crystal's structure and ground state.", "r²SCAN puts the magnetic metals Cr, Fe and Co too low in energy beside many of their compounds, so one that has been made can seem unstable, most of all where that element is among its competing phases."], "structure": {"cell": {"a": 6.675}, "sites": [["V", "4a", 0, 0, 0], ["Cr", "16e", 0.6243, 0.6243, 0.6243], ["Al", "4c", 0.25, 0.25, 0.25]], "relaxed_in": "r²SCAN", "starting_structure": "a calculated one from the Alexandria database"}, "values": {"sites": {"V": {"Vzz_1e21_V_per_m2": 0.0}, "Cr": {"Vzz_1e21_V_per_m2": -3.14, "asymmetry": 0.0, "Vzz_axis": "along ⟨111⟩", "isotope": "53Cr", "quadrupole_coupling_size_MHz": 11.4, "highest_NQR_line_MHz": 5.69}, "Al": {"Vzz_1e21_V_per_m2": 0.0}}}, "ground_state": {"method": "r²SCAN", "program": "dft", "energy_above_hull_meV_per_atom": 262, "magnetic_order": "none"}, "notes_on_the_results": {"notes": ["Among the atoms of Cr, Vzz lies along 4 different directions.", "By Löwdin's projections, Cr's d orbitals hold 5.29 electrons, and dxy + dx²−y² − (dxz + dyz)/2 − dz² is −0.14, with z along the axis of Vzz. These counts move charge from anions to cations, so they compare only between sites with like neighbours, and to about 0.03 electron. A positive imbalance makes Vzz more positive, but uneven p orbitals, which aren't counted, often outweigh it."]}, "run_times": {"this_property": ["r²SCAN single point with electric field gradients, 2 runs (6 atoms): 15 s (14×14×14 k-mesh) and 31 s (17×17×17 k-mesh) on 4 vCPUs (Intel Xeon).", "r²SCAN single point (6 atoms, 11×11×11 k-mesh): 12 s on 4 vCPUs (Intel Xeon).", "Together these used 3.9 vCPU-minutes."]}}